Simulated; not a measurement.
{"material": "amorphous Dy₀.₈Ta₀.₂O₁.₇ on GaN", "family": "amorphous insulators on GaN and silicon carbide", "design": {"channel": "GaN", "host": "Dy", "guest": "Ta", "share": 0.2, "nitrogen": 0}, "what": "one periodic stack of amorphous Dy₀.₈Ta₀.₂O₁.₇ and GaN(0001), with two interfaces", "formula": "Dy32Ga120Ta8H18N120O77", "method": "Quenched from the melt with the learned potential PET-MAD, and partly relaxed in r²SCAN (our DFT code) with the channel's inner planes held. The barriers use this stack's line-up, HSE06 edges for the channel, and dielectric-dependent PBE0 edges for the vibrating glass. The channel is two mirrored halves, whose backs are capped with hydrogen and face each other across a gap.", "check_against_measurements": {"summary": "Barriers for holes were compared with 18 photoemission values from three groups, mostly of simple oxides on GaN. A change of insulator within one group's values was 0.63 eV off, against 1.03 eV for predicting no change, but among the metal oxides alone it was hardly better than predicting no change. Barriers for electrons failed the same check (1.6 eV off, no better than no change), and oxynitrides, the interface's own dipole and the other properties are unchecked.", "properties": {"barrier for holes": {"bar": "missed, with an error in a change of 0.63 eV, where 0.5 was allowed and predicting no change gives 1.03", "least_change_taken_as_resolved": "0.65 eV"}}, "failed": {"barrier for electrons": "an error in a change of 1.63 eV, against a bar of 0.50 and 1.60 for predicting no change"}}, "known_limit": "Against 12 measured cases on GaN and SiC, ten of this method's conduction edges were within about 0.8 eV, as often high as low. MgO's was about 3 eV too low, and that of an oxide of Al and Ti 1.5 eV too high. So a change in the barrier for electrons between insulators was no better than predicting none. Where our DFT code holds a lanthanide's 4f shell in the core, it uses pslibrary's PAW files with an added f projector. That projector was set by agreement with VASP, so a repeat in VASP isn't wholly independent.", "caveats": ["The learned potential treated Dy as Y. DFT has Dy with its 4f shell in the core, so the edges leave out any 4f levels.", "By our own rule, a cell is partly crystallised if its cations' strongest Bragg peak is over half a perfect crystal's. Glassy ones have 0.15 to 0.4 of it, and some lie between.", "The hybrid's gaps of these glasses can miss those of real films by about 2 eV either way. Silica's is 9.9 eV against a measured 8.9 (Afanas'ev and Stesmans, 2000), and MgO's barriers on GaN are 2.3 eV for holes and 0.1 for electrons, against a measured 1.2 and 2.8 (Supardan and colleagues, 2019)."], "quench_ps": 13.8, "partly_crystallised": false, "strongest_bragg_peak_of_the_cations": 0.282, "barriers_ev": {"electrons": 1.183, "holes": 1.419}, "r2scan_gap_at_one_k_point_ev": 2.405, "largest_force_left_ev_angstrom": 0.091, "structure_from_learned_potential": {"lattice_angstrom": [[9.567, 5.524, 0.0], [-9.567, 5.524, 0.0], [0.0, 0.0, 47.292]], "sites_fractional": [["Ga", 0.0017, 0.5006, 0.5941], ["Ga", 0.1705, 0.8394, 0.5928], ["Ga", 0.9969, 0.9924, 0.5939], ["Ga", 0.1691, 0.3334, 0.5955], ["Ga", 0.3365, 0.6711, 0.594], ["Ga", 0.3382, 0.1721, 0.5903], ["Ga", 0.5033, 0.504, 0.5935], ["Ga", 0.667, 0.8355, 0.5916], ["Ga", 0.5025, 0.0033, 0.5922], ["Ga", 0.6723, 0.3308, 0.5929], ["Ga", 0.8316, 0.6604, 0.5948], ["Ga", 0.8412, 0.1645, 0.5946], ["N", 0.1691, 0.6697, 0.5808], ["N", 0.3363, 0.0031, 0.5785], ["N", 0.1647, 0.1645, 0.5806], ["N", 0.3335, 0.5017, 0.5807], ["N", 0.5, 0.8346, 0.5792], ["N", 0.5071, 0.3385, 0.5793], ["N", 0.6694, 0.6695, 0.5797], ["N", 0.8354, 0.9988, 0.5792], ["N", 0.6732, 0.1644, 0.5798], ["N", 0.8364, 0.4994, 0.5795], ["N", 0.999, 0.8282, 0.5802], ["N", 0.0046, 0.335, 0.5805], ["Ga", 0.1668, 0.6668, 0.5389], ["Ga", 0.3336, 0.9999, 0.5377], ["Ga", 0.1655, 0.1665, 0.5388], ["Ga", 0.333, 0.4999, 0.5391], ["Ga", 0.4997, 0.8331, 0.5381], ["Ga", 0.5018, 0.3348, 0.5382], ["Ga", 0.6674, 0.6669, 0.5385], ["Ga", 0.8338, 0.0004, 0.5383], ["Ga", 0.6681, 0.1664, 0.5386], ["Ga", 0.834, 0.5004, 0.5386], ["Ga", 0.9994, 0.8323, 0.5388], ["Ga", 0.0007, 0.3336, 0.5391], ["N", 0.0, 0.5, 0.5248], ["N", 0.1667, 0.8333, 0.5248], ["N", 0.0, 0.0, 0.5248], ["N", 0.1667, 0.3333, 0.5248], ["N", 0.3333, 0.6667, 0.5248], ["N", 0.3333, 0.1667, 0.5248], ["N", 0.5, 0.5, 0.5248], ["N", 0.6667, 0.8333, 0.5248], ["N", 0.5, 0.0, 0.5248], ["N", 0.6667, 0.3333, 0.5248], ["N", 0.8333, 0.6667, 0.5248], ["N", 0.8333, 0.1667, 0.5248], ["Ga", 0.0, 0.5, 0.4834], ["Ga", 0.1667, 0.8333, 0.4834], ["Ga", 0.0, 0.0, 0.4834], ["Ga", 0.1667, 0.3333, 0.4834], ["Ga", 0.3333, 0.6667, 0.4834], ["Ga", 0.3333, 0.1667, 0.4834], ["Ga", 0.5, 0.5, 0.4834], ["Ga", 0.6667, 0.8333, 0.4834], ["Ga", 0.5, 0.0, 0.4834], ["Ga", 0.6667, 0.3333, 0.4834], ["Ga", 0.8333, 0.6667, 0.4834], ["Ga", 0.8333, 0.1667, 0.4834], ["N", 0.1667, 0.6667, 0.4699], ["N", 0.3333, 1.0, 0.4699], ["N", 0.1667, 0.1667, 0.4699], ["N", 0.3333, 0.5, 0.4699], ["N", 0.5, 0.8333, 0.4699], ["N", 0.5, 0.3333, 0.4699], ["N", 0.6667, 0.6667, 0.4699], ["N", 0.8333, 1.0, 0.4699], ["N", 0.6667, 0.1667, 0.4699], ["N", 0.8333, 0.5, 0.4699], ["N", 0.0, 0.8333, 0.4699], ["N", 1.0, 0.3333, 0.4699], ["Ga", 0.1667, 0.6667, 0.4285], ["Ga", 0.3333, 1.0, 0.4285], ["Ga", 0.1667, 0.1667, 0.4285], ["Ga", 0.3333, 0.5, 0.4285], ["Ga", 0.5, 0.8333, 0.4285], ["Ga", 0.5, 0.3333, 0.4285], ["Ga", 0.6667, 0.6667, 0.4285], ["Ga", 0.8333, 1.0, 0.4285], ["Ga", 0.6667, 0.1667, 0.4285], ["Ga", 0.8333, 0.5, 0.4285], ["Ga", 0.0, 0.8333, 0.4285], ["Ga", 1.0, 0.3333, 0.4285], ["N", 0.0, 0.5, 0.415], ["N", 0.1667, 0.8333, 0.415], ["N", 0.0, 0.0, 0.415], ["N", 0.1667, 0.3333, 0.415], ["N", 0.3333, 0.6667, 0.415], ["N", 0.3333, 0.1667, 0.415], ["N", 0.5, 0.5, 0.415], ["N", 0.6667, 0.8333, 0.415], ["N", 0.5, 0.0, 0.415], ["N", 0.6667, 0.3333, 0.415], ["N", 0.8333, 0.6667, 0.415], ["N", 0.8333, 0.1667, 0.415], ["Ga", 0.0, 0.5, 0.3736], ["Ga", 0.1667, 0.8333, 0.3736], ["Ga", 0.0, 0.0, 0.3736], ["Ga", 0.1667, 0.3333, 0.3736], ["Ga", 0.3333, 0.6667, 0.3736], ["Ga", 0.3333, 0.1667, 0.3736], ["Ga", 0.5, 0.5, 0.3736], ["Ga", 0.6667, 0.8333, 0.3736], ["Ga", 0.5, 0.0, 0.3736], ["Ga", 0.6667, 0.3333, 0.3736], ["Ga", 0.8333, 0.6667, 0.3736], ["Ga", 0.8333, 0.1667, 0.3736], ["N", 0.1667, 0.6667, 0.3601], ["N", 0.3333, 1.0, 0.3601], ["N", 0.1667, 0.1667, 0.3601], ["N", 0.3333, 0.5, 0.3601], ["N", 0.5, 0.8333, 0.3601], ["N", 0.5, 0.3333, 0.3601], ["N", 0.6667, 0.6667, 0.3601], ["N", 0.8333, 1.0, 0.3601], ["N", 0.6667, 0.1667, 0.3601], ["N", 0.8333, 0.5, 0.3601], ["N", 0.0, 0.8333, 0.3601], ["N", 1.0, 0.3333, 0.3601], ["H", 0.3333, 1.0, 0.3385], ["H", 0.1667, 0.1667, 0.3385], ["H", 0.3333, 0.5, 0.3385], ["H", 0.5, 0.8333, 0.3385], ["H", 0.6667, 0.6667, 0.3385], ["H", 0.6667, 0.1667, 0.3385], ["H", 0.8333, 0.5, 0.3385], ["H", 0.0, 0.8333, 0.3385], ["H", 1.0, 0.3333, 0.3385], ["Ga", 0.9937, 0.4909, 0.0042], ["Ga", 0.1649, 0.8311, 0.0005], ["Ga", 0.9945, 0.9936, 0.9974], ["Ga", 0.1614, 0.3253, 0.9985], ["Ga", 0.3253, 0.6569, 0.0016], ["Ga", 0.3288, 0.1629, 0.9994], ["Ga", 0.4964, 0.4985, 0.0008], ["Ga", 0.6604, 0.832, 0.9992], ["Ga", 0.4952, 0.9956, 0.9995], ["Ga", 0.6654, 0.3311, 0.0008], ["Ga", 0.8358, 0.6638, 0.9996], ["Ga", 0.8324, 0.1614, 0.001], ["N", 0.1621, 0.662, 0.014], ["N", 0.3319, 0.9975, 0.0135], ["N", 0.1615, 0.1597, 0.013], ["N", 0.3277, 0.4937, 0.0141], ["N", 0.4932, 0.8278, 0.0134], ["N", 0.4976, 0.3302, 0.0129], ["N", 0.668, 0.6678, 0.0125], ["N", 0.8286, 0.994, 0.0129], ["N", 0.6631, 0.1614, 0.0131], ["N", 0.8279, 0.4965, 0.0149], ["N", 0.998, 0.8301, 0.0137], ["N", 0.9977, 0.3258, 0.0148], ["Ga", 0.1667, 0.667, 0.0553], ["Ga", 0.3334, 1.0, 0.0547], ["Ga", 0.1657, 0.1655, 0.0541], ["Ga", 0.3321, 0.4986, 0.055], ["Ga", 0.4997, 0.833, 0.0548], ["Ga", 0.4994, 0.3326, 0.0546], ["Ga", 0.6675, 0.6674, 0.0543], ["Ga", 0.8334, 0.9988, 0.0544], ["Ga", 0.6662, 0.1659, 0.0547], ["Ga", 0.8321, 0.5001, 0.0556], ["Ga", 0.9997, 0.8335, 0.0546], ["Ga", 0.0005, 0.3317, 0.0555], ["N", 0.0, 0.5, 0.0685], ["N", 0.1667, 0.8333, 0.0685], ["N", 0.0, 0.0, 0.0685], ["N", 0.1667, 0.3333, 0.0685], ["N", 0.3333, 0.6667, 0.0685], ["N", 0.3333, 0.1667, 0.0685], ["N", 0.5, 0.5, 0.0685], ["N", 0.6667, 0.8333, 0.0685], ["N", 0.5, 0.0, 0.0685], ["N", 0.6667, 0.3333, 0.0685], ["N", 0.8333, 0.6667, 0.0685], ["N", 0.8333, 0.1667, 0.0685], ["Ga", 0.0, 0.5, 0.1098], ["Ga", 0.1667, 0.8333, 0.1098], ["Ga", 0.0, 0.0, 0.1098], ["Ga", 0.1667, 0.3333, 0.1098], ["Ga", 0.3333, 0.6667, 0.1098], ["Ga", 0.3333, 0.1667, 0.1098], ["Ga", 0.5, 0.5, 0.1098], ["Ga", 0.6667, 0.8333, 0.1098], ["Ga", 0.5, 0.0, 0.1098], ["Ga", 0.6667, 0.3333, 0.1098], ["Ga", 0.8333, 0.6667, 0.1098], ["Ga", 0.8333, 0.1667, 0.1098], ["N", 0.1667, 0.6667, 0.1234], ["N", 0.3333, 1.0, 0.1234], ["N", 0.1667, 0.1667, 0.1234], ["N", 0.3333, 0.5, 0.1234], ["N", 0.5, 0.8333, 0.1234], ["N", 0.5, 0.3333, 0.1234], ["N", 0.6667, 0.6667, 0.1234], ["N", 0.8333, 1.0, 0.1234], ["N", 0.6667, 0.1667, 0.1234], ["N", 0.8333, 0.5, 0.1234], ["N", 0.0, 0.8333, 0.1234], ["N", 1.0, 0.3333, 0.1234], ["Ga", 0.1667, 0.6667, 0.1648], ["Ga", 0.3333, 1.0, 0.1648], ["Ga", 0.1667, 0.1667, 0.1648], ["Ga", 0.3333, 0.5, 0.1648], ["Ga", 0.5, 0.8333, 0.1648], ["Ga", 0.5, 0.3333, 0.1648], ["Ga", 0.6667, 0.6667, 0.1648], ["Ga", 0.8333, 1.0, 0.1648], ["Ga", 0.6667, 0.1667, 0.1648], ["Ga", 0.8333, 0.5, 0.1648], ["Ga", 0.0, 0.8333, 0.1648], ["Ga", 1.0, 0.3333, 0.1648], ["N", 0.0, 0.5, 0.1783], ["N", 0.1667, 0.8333, 0.1783], ["N", 0.0, 0.0, 0.1783], ["N", 0.1667, 0.3333, 0.1783], ["N", 0.3333, 0.6667, 0.1783], ["N", 0.3333, 0.1667, 0.1783], ["N", 0.5, 0.5, 0.1783], ["N", 0.6667, 0.8333, 0.1783], ["N", 0.5, 0.0, 0.1783], ["N", 0.6667, 0.3333, 0.1783], ["N", 0.8333, 0.6667, 0.1783], ["N", 0.8333, 0.1667, 0.1783], ["Ga", 0.0, 0.5, 0.2197], ["Ga", 0.1667, 0.8333, 0.2197], ["Ga", 0.0, 0.0, 0.2197], ["Ga", 0.1667, 0.3333, 0.2197], ["Ga", 0.3333, 0.6667, 0.2197], ["Ga", 0.3333, 0.1667, 0.2197], ["Ga", 0.5, 0.5, 0.2197], ["Ga", 0.6667, 0.8333, 0.2197], ["Ga", 0.5, 0.0, 0.2197], ["Ga", 0.6667, 0.3333, 0.2197], ["Ga", 0.8333, 0.6667, 0.2197], ["Ga", 0.8333, 0.1667, 0.2197], ["N", 0.1667, 0.6667, 0.2332], ["N", 0.3333, 1.0, 0.2332], ["N", 0.1667, 0.1667, 0.2332], ["N", 0.3333, 0.5, 0.2332], ["N", 0.5, 0.8333, 0.2332], ["N", 0.5, 0.3333, 0.2332], ["N", 0.6667, 0.6667, 0.2332], ["N", 0.8333, 1.0, 0.2332], ["N", 0.6667, 0.1667, 0.2332], ["N", 0.8333, 0.5, 0.2332], ["N", 0.0, 0.8333, 0.2332], ["N", 1.0, 0.3333, 0.2332], ["H", 0.3333, 1.0, 0.2548], ["H", 0.1667, 0.1667, 0.2548], ["H", 0.3333, 0.5, 0.2548], ["H", 0.5, 0.8333, 0.2548], ["H", 0.6667, 0.6667, 0.2548], ["H", 0.6667, 0.1667, 0.2548], ["H", 0.8333, 0.5, 0.2548], ["H", 0.0, 0.8333, 0.2548], ["H", 1.0, 0.3333, 0.2548], ["O", 0.5489, 0.6712, 0.8463], ["O", 0.0745, 0.7937, 0.9019], ["O", 0.9103, 0.9555, 0.6936], ["Dy", 0.4947, 0.0175, 0.7114], ["Dy", 0.2471, 0.3106, 0.7711], ["Dy", 0.0701, 0.4556, 0.8736], ["O", 0.015, 0.7385, 0.6911], ["O", 0.9316, 0.4677, 0.805], ["Dy", 0.6106, 0.4281, 0.6571], ["O", 0.0084, 0.5058, 0.6333], ["O", 0.4855, 0.3924, 0.9147], ["O", 0.3307, 0.1484, 0.9606], ["Dy", 0.8556, 0.3187, 0.6567], ["Dy", 0.9024, 0.2381, 0.7979], ["O", 0.3195, 0.0814, 0.9009], ["O", 0.5744, 0.2271, 0.7313], ["O", 0.3486, 0.6944, 0.6343], ["Dy", 0.1143, 0.2065, 0.8555], ["O", 0.8868, 0.6928, 0.8219], ["O", 0.8043, 0.6529, 0.7399], ["O", 0.4757, 0.9088, 0.7866], ["O", 0.2297, 0.6537, 0.852], ["O", 0.429, 0.1671, 0.7873], ["O", 0.9603, 0.2532, 0.6948], ["Dy", 0.5295, 0.5099, 0.8767], ["O", 0.314, 0.4938, 0.7358], ["O", 0.7026, 0.4719, 0.7893], ["Dy", 0.494, 0.2144, 0.9292], ["Dy", 0.7926, 0.7929, 0.6574], ["Dy", 0.0645, 0.9424, 0.8128], ["O", 0.502, 0.5115, 0.632], ["O", 0.4812, 0.1656, 0.6789], ["O", 0.7079, 0.6165, 0.6889], ["Ta", 0.4525, 0.8063, 0.9406], ["O", 0.1676, 0.3264, 0.9606], ["O", 0.8412, 0.1701, 0.9612], ["Dy", 0.1522, 0.9876, 0.9365], ["Dy", 0.3398, 0.5104, 0.6596], ["Dy", 0.0415, 0.1409, 0.6589], ["O", 0.4349, 0.4161, 0.6889], ["O", 0.0625, 0.8688, 0.7686], ["O", 0.9837, 0.9714, 0.9594], ["Dy", 0.4346, 0.7465, 0.8697], ["Ta", 0.5862, 0.2971, 0.7678], ["Dy", 0.3742, 0.2284, 0.7129], ["O", 0.11, 0.1541, 0.8092], ["O", 0.6938, 0.2187, 0.7824], ["O", 0.0816, 0.3665, 0.771], ["O", 0.9622, 0.4641, 0.966], ["O", 0.3592, 0.8788, 0.6763], ["O", 0.9687, 0.962, 0.6325], ["O", 0.3152, 0.6548, 0.9605], ["O", 0.5054, 0.9716, 0.8601], ["Ta", 0.3334, 0.0383, 0.6541], ["Ta", 0.5209, 0.8633, 0.6562], ["O", 0.485, 0.9715, 0.9597], ["O", 0.4865, 0.9942, 0.6315], ["Dy", 0.6764, 0.6712, 0.9394], ["O", 0.1747, 0.1592, 0.7344], ["O", 0.6359, 0.7525, 0.7759], ["O", 0.0621, 0.3573, 0.8331], ["O", 0.2055, 0.0618, 0.6787], ["Ta", 0.8302, 0.3074, 0.942], ["Ta", 0.6571, 0.9295, 0.7764], ["O", 0.1837, 0.3284, 0.6349], ["Dy", 0.2659, 0.9175, 0.8724], ["Ta", 0.7955, 0.4652, 0.8305], ["Dy", 0.9403, 0.6308, 0.7735], ["Dy", 0.1489, 0.6854, 0.6595], ["O", 0.8439, 0.0632, 0.7633], ["O", 0.3551, 0.4832, 0.8019], ["O", 0.606, 0.9371, 0.7371], ["O", 0.9501, 0.5232, 0.7334], ["Dy", 0.1033, 0.4465, 0.7245], ["Ta", 0.8555, 0.5878, 0.7076], ["O", 0.2981, 0.9809, 0.73], ["O", 0.1932, 0.8718, 0.6322], ["O", 0.906, 0.533, 0.863], ["O", 0.9607, 0.438, 0.9142], ["Dy", 0.2793, 0.9012, 0.7735], ["O", 0.6899, 0.3199, 0.6311], ["O", 0.6266, 0.8256, 0.9591], ["O", 0.8005, 0.6352, 0.6331], ["O", 0.7321, 0.6609, 0.8957], ["O", 0.3649, 0.8288, 0.9081], ["O", 0.7199, 0.2671, 0.8402], ["O", 0.6199, 0.4569, 0.8415], ["O", 0.8803, 0.1665, 0.6329], ["Dy", 0.0789, 0.9412, 0.7211], ["O", 0.1647, 0.6813, 0.7766], ["O", 0.688, 0.2048, 0.9125], ["O", 0.4985, 0.5176, 0.9628], ["O", 0.3633, 0.1789, 0.6291], ["O", 0.6523, 0.8489, 0.6315], ["Dy", 0.5261, 0.5844, 0.7227], ["O", 0.1606, 0.8245, 0.9615], ["Dy", 0.1919, 0.5462, 0.8059], ["Dy", 0.5752, 0.5828, 0.807], ["Dy", 0.8191, 0.0579, 0.7157], ["O", 0.7169, 0.0227, 0.8136], ["O", 0.0536, 0.9677, 0.8588], ["Dy", 0.7268, 0.1341, 0.8732], ["O", 0.4889, 0.679, 0.9128], ["O", 0.8414, 0.6491, 0.96], ["O", 0.9387, 0.1967, 0.8773], ["O", 0.1834, 0.5448, 0.6843], ["O", 0.2676, 0.9507, 0.8228], ["O", 0.7777, 0.4205, 0.6862], ["O", 0.4831, 0.3919, 0.7513], ["Dy", 0.9109, 0.7419, 0.8699], ["Dy", 0.3235, 0.4437, 0.9326], ["O", 0.6525, 0.0122, 0.6804], ["Dy", 0.5292, 0.0731, 0.8176], ["Dy", 0.0154, 0.6448, 0.9383], ["O", 0.6807, 0.3197, 0.9608], ["O", 0.2569, 0.4119, 0.8832], ["O", 0.5134, 0.7214, 0.6815]]}, "structure_after_r2scan": {"lattice_angstrom": [[9.567, 5.524, 0.0], [-9.567, 5.524, 0.0], [0.0, 0.0, 47.292]], "sites_fractional": [["Ga", 0.0021, 0.5031, 0.5928], ["Ga", 0.1708, 0.8417, 0.5924], ["Ga", 0.9956, 0.9928, 0.5941], ["Ga", 0.167, 0.3324, 0.595], ["Ga", 0.3356, 0.6722, 0.5936], ["Ga", 0.3384, 0.173, 0.5904], ["Ga", 0.5029, 0.5046, 0.5936], ["Ga", 0.6664, 0.8364, 0.5918], ["Ga", 0.5023, 0.0041, 0.5923], ["Ga", 0.6725, 0.332, 0.5933], ["Ga", 0.8305, 0.661, 0.5952], ["Ga", 0.8398, 0.1655, 0.5949], ["N", 0.1701, 0.6726, 0.5803], ["N", 0.3371, 0.0048, 0.5784], ["N", 0.1642, 0.1641, 0.5806], ["N", 0.3327, 0.5022, 0.5808], ["N", 0.5, 0.8356, 0.5793], ["N", 0.5073, 0.3396, 0.5794], ["N", 0.6689, 0.6706, 0.5799], ["N", 0.8346, 0.9998, 0.5794], ["N", 0.6726, 0.1656, 0.5799], ["N", 0.8354, 0.5009, 0.5793], ["N", 0.9982, 0.8291, 0.5804], ["N", 0.0034, 0.3354, 0.5802], ["Ga", 0.1672, 0.6674, 0.5386], ["Ga", 0.3339, 0.0002, 0.5377], ["Ga", 0.1654, 0.1662, 0.5388], ["Ga", 0.3329, 0.5, 0.5391], ["Ga", 0.4998, 0.8334, 0.5381], ["Ga", 0.5021, 0.3351, 0.5383], ["Ga", 0.6674, 0.6671, 0.5387], ["Ga", 0.8337, 0.0006, 0.5384], ["Ga", 0.6681, 0.1667, 0.5387], ["Ga", 0.8336, 0.5006, 0.5385], ["Ga", 0.999, 0.8323, 0.5389], ["Ga", 0.0004, 0.3333, 0.539], ["N", 0.0, 0.5, 0.5248], ["N", 0.1667, 0.8333, 0.5248], ["N", 0.0, 0.0, 0.5248], ["N", 0.1667, 0.3333, 0.5248], ["N", 0.3333, 0.6667, 0.5248], ["N", 0.3333, 0.1667, 0.5248], ["N", 0.5, 0.5, 0.5248], ["N", 0.6667, 0.8333, 0.5248], ["N", 0.5, 0.0, 0.5248], ["N", 0.6667, 0.3333, 0.5248], ["N", 0.8333, 0.6667, 0.5248], ["N", 0.8333, 0.1667, 0.5248], ["Ga", 0.0, 0.5, 0.4834], ["Ga", 0.1667, 0.8333, 0.4834], ["Ga", 0.0, 0.0, 0.4834], ["Ga", 0.1667, 0.3333, 0.4834], ["Ga", 0.3333, 0.6667, 0.4834], ["Ga", 0.3333, 0.1667, 0.4834], ["Ga", 0.5, 0.5, 0.4834], ["Ga", 0.6667, 0.8333, 0.4834], ["Ga", 0.5, 0.0, 0.4834], ["Ga", 0.6667, 0.3333, 0.4834], ["Ga", 0.8333, 0.6667, 0.4834], ["Ga", 0.8333, 0.1667, 0.4834], ["N", 0.1667, 0.6667, 0.4699], ["N", 0.3333, 1.0, 0.4699], ["N", 0.1667, 0.1667, 0.4699], ["N", 0.3333, 0.5, 0.4699], ["N", 0.5, 0.8333, 0.4699], ["N", 0.5, 0.3333, 0.4699], ["N", 0.6667, 0.6667, 0.4699], ["N", 0.8333, 1.0, 0.4699], ["N", 0.6667, 0.1667, 0.4699], ["N", 0.8333, 0.5, 0.4699], ["N", 0.0, 0.8333, 0.4699], ["N", 1.0, 0.3333, 0.4699], ["Ga", 0.1667, 0.6667, 0.4285], ["Ga", 0.3333, 1.0, 0.4285], ["Ga", 0.1667, 0.1667, 0.4285], ["Ga", 0.3333, 0.5, 0.4285], ["Ga", 0.5, 0.8333, 0.4285], ["Ga", 0.5, 0.3333, 0.4285], ["Ga", 0.6667, 0.6667, 0.4285], ["Ga", 0.8333, 1.0, 0.4285], ["Ga", 0.6667, 0.1667, 0.4285], ["Ga", 0.8333, 0.5, 0.4285], ["Ga", 0.0, 0.8333, 0.4285], ["Ga", 1.0, 0.3333, 0.4285], ["N", 0.0, 0.5, 0.415], ["N", 0.1667, 0.8333, 0.415], ["N", 0.0, 0.0, 0.415], ["N", 0.1667, 0.3333, 0.415], ["N", 0.3333, 0.6667, 0.415], ["N", 0.3333, 0.1667, 0.415], ["N", 0.5, 0.5, 0.415], ["N", 0.6667, 0.8333, 0.415], ["N", 0.5, 0.0, 0.415], ["N", 0.6667, 0.3333, 0.415], ["N", 0.8333, 0.6667, 0.415], ["N", 0.8333, 0.1667, 0.415], ["Ga", 0.0, 0.5, 0.3736], ["Ga", 0.1667, 0.8333, 0.3736], ["Ga", 0.0, 0.0, 0.3736], ["Ga", 0.1667, 0.3333, 0.3736], ["Ga", 0.3333, 0.6667, 0.3736], ["Ga", 0.3333, 0.1667, 0.3736], ["Ga", 0.5, 0.5, 0.3736], ["Ga", 0.6667, 0.8333, 0.3736], ["Ga", 0.5, 0.0, 0.3736], ["Ga", 0.6667, 0.3333, 0.3736], ["Ga", 0.8333, 0.6667, 0.3736], ["Ga", 0.8333, 0.1667, 0.3736], ["N", 0.1667, 0.6667, 0.3601], ["N", 0.3333, 1.0, 0.3601], ["N", 0.1667, 0.1667, 0.3601], ["N", 0.3333, 0.5, 0.3601], ["N", 0.5, 0.8333, 0.3601], ["N", 0.5, 0.3333, 0.3601], ["N", 0.6667, 0.6667, 0.3601], ["N", 0.8333, 1.0, 0.3601], ["N", 0.6667, 0.1667, 0.3601], ["N", 0.8333, 0.5, 0.3601], ["N", 0.0, 0.8333, 0.3601], ["N", 1.0, 0.3333, 0.3601], ["H", 0.3333, 1.0, 0.3385], ["H", 0.1667, 0.1667, 0.3385], ["H", 0.3333, 0.5, 0.3385], ["H", 0.5, 0.8333, 0.3385], ["H", 0.6667, 0.6667, 0.3385], ["H", 0.6667, 0.1667, 0.3385], ["H", 0.8333, 0.5, 0.3385], ["H", 0.0, 0.8333, 0.3385], ["H", 1.0, 0.3333, 0.3385], ["Ga", 0.996, 0.4946, 0.0037], ["Ga", 0.1665, 0.8344, 0.0004], ["Ga", 0.9972, 0.9969, 0.9975], ["Ga", 0.1637, 0.3285, 0.9982], ["Ga", 0.3274, 0.6605, 0.0011], ["Ga", 0.3326, 0.1669, 0.9993], ["Ga", 0.497, 0.5013, 0.0011], ["Ga", 0.6619, 0.8343, 0.9988], ["Ga", 0.4977, 0.9989, 0.9998], ["Ga", 0.6676, 0.3343, 0.0008], ["Ga", 0.836, 0.6664, 0.9996], ["Ga", 0.8346, 0.1651, 0.0002], ["N", 0.1643, 0.6654, 0.0137], ["N", 0.3338, 0.0006, 0.0135], ["N", 0.1646, 0.1632, 0.0129], ["N", 0.3283, 0.4969, 0.0142], ["N", 0.4951, 0.8302, 0.0133], ["N", 0.5003, 0.3339, 0.013], ["N", 0.669, 0.6704, 0.0126], ["N", 0.8302, 0.9972, 0.0125], ["N", 0.6657, 0.1649, 0.013], ["N", 0.83, 0.4995, 0.0148], ["N", 0.9993, 0.8323, 0.0136], ["N", 0.9994, 0.329, 0.0144], ["Ga", 0.1669, 0.6673, 0.0552], ["Ga", 0.3335, 0.0004, 0.0547], ["Ga", 0.1661, 0.1661, 0.054], ["Ga", 0.3319, 0.499, 0.055], ["Ga", 0.4997, 0.8331, 0.0547], ["Ga", 0.4997, 0.333, 0.0546], ["Ga", 0.6677, 0.6679, 0.0543], ["Ga", 0.8335, 0.9994, 0.0542], ["Ga", 0.6667, 0.1663, 0.0546], ["Ga", 0.8323, 0.5004, 0.0555], ["Ga", 0.9998, 0.8336, 0.0545], ["Ga", 0.0006, 0.332, 0.0552], ["N", 0.0, 0.5, 0.0685], ["N", 0.1667, 0.8333, 0.0685], ["N", 0.0, 0.0, 0.0685], ["N", 0.1667, 0.3333, 0.0685], ["N", 0.3333, 0.6667, 0.0685], ["N", 0.3333, 0.1667, 0.0685], ["N", 0.5, 0.5, 0.0685], ["N", 0.6667, 0.8333, 0.0685], ["N", 0.5, 0.0, 0.0685], ["N", 0.6667, 0.3333, 0.0685], ["N", 0.8333, 0.6667, 0.0685], ["N", 0.8333, 0.1667, 0.0685], ["Ga", 0.0, 0.5, 0.1098], ["Ga", 0.1667, 0.8333, 0.1098], ["Ga", 0.0, 0.0, 0.1098], ["Ga", 0.1667, 0.3333, 0.1098], ["Ga", 0.3333, 0.6667, 0.1098], ["Ga", 0.3333, 0.1667, 0.1098], ["Ga", 0.5, 0.5, 0.1098], ["Ga", 0.6667, 0.8333, 0.1098], ["Ga", 0.5, 0.0, 0.1098], ["Ga", 0.6667, 0.3333, 0.1098], ["Ga", 0.8333, 0.6667, 0.1098], ["Ga", 0.8333, 0.1667, 0.1098], ["N", 0.1667, 0.6667, 0.1234], ["N", 0.3333, 1.0, 0.1234], ["N", 0.1667, 0.1667, 0.1234], ["N", 0.3333, 0.5, 0.1234], ["N", 0.5, 0.8333, 0.1234], ["N", 0.5, 0.3333, 0.1234], ["N", 0.6667, 0.6667, 0.1234], ["N", 0.8333, 1.0, 0.1234], ["N", 0.6667, 0.1667, 0.1234], ["N", 0.8333, 0.5, 0.1234], ["N", 0.0, 0.8333, 0.1234], ["N", 1.0, 0.3333, 0.1234], ["Ga", 0.1667, 0.6667, 0.1648], ["Ga", 0.3333, 1.0, 0.1648], ["Ga", 0.1667, 0.1667, 0.1648], ["Ga", 0.3333, 0.5, 0.1648], ["Ga", 0.5, 0.8333, 0.1648], ["Ga", 0.5, 0.3333, 0.1648], ["Ga", 0.6667, 0.6667, 0.1648], ["Ga", 0.8333, 1.0, 0.1648], ["Ga", 0.6667, 0.1667, 0.1648], ["Ga", 0.8333, 0.5, 0.1648], ["Ga", 0.0, 0.8333, 0.1648], ["Ga", 1.0, 0.3333, 0.1648], ["N", 0.0, 0.5, 0.1783], ["N", 0.1667, 0.8333, 0.1783], ["N", 0.0, 0.0, 0.1783], ["N", 0.1667, 0.3333, 0.1783], ["N", 0.3333, 0.6667, 0.1783], ["N", 0.3333, 0.1667, 0.1783], ["N", 0.5, 0.5, 0.1783], ["N", 0.6667, 0.8333, 0.1783], ["N", 0.5, 0.0, 0.1783], ["N", 0.6667, 0.3333, 0.1783], ["N", 0.8333, 0.6667, 0.1783], ["N", 0.8333, 0.1667, 0.1783], ["Ga", 0.0, 0.5, 0.2197], ["Ga", 0.1667, 0.8333, 0.2197], ["Ga", 0.0, 0.0, 0.2197], ["Ga", 0.1667, 0.3333, 0.2197], ["Ga", 0.3333, 0.6667, 0.2197], ["Ga", 0.3333, 0.1667, 0.2197], ["Ga", 0.5, 0.5, 0.2197], ["Ga", 0.6667, 0.8333, 0.2197], ["Ga", 0.5, 0.0, 0.2197], ["Ga", 0.6667, 0.3333, 0.2197], ["Ga", 0.8333, 0.6667, 0.2197], ["Ga", 0.8333, 0.1667, 0.2197], ["N", 0.1667, 0.6667, 0.2332], ["N", 0.3333, 1.0, 0.2332], ["N", 0.1667, 0.1667, 0.2332], ["N", 0.3333, 0.5, 0.2332], ["N", 0.5, 0.8333, 0.2332], ["N", 0.5, 0.3333, 0.2332], ["N", 0.6667, 0.6667, 0.2332], ["N", 0.8333, 1.0, 0.2332], ["N", 0.6667, 0.1667, 0.2332], ["N", 0.8333, 0.5, 0.2332], ["N", 0.0, 0.8333, 0.2332], ["N", 1.0, 0.3333, 0.2332], ["H", 0.3333, 1.0, 0.2548], ["H", 0.1667, 0.1667, 0.2548], ["H", 0.3333, 0.5, 0.2548], ["H", 0.5, 0.8333, 0.2548], ["H", 0.6667, 0.6667, 0.2548], ["H", 0.6667, 0.1667, 0.2548], ["H", 0.8333, 0.5, 0.2548], ["H", 0.0, 0.8333, 0.2548], ["H", 1.0, 0.3333, 0.2548], ["O", 0.5544, 0.6945, 0.8459], ["O", 0.0823, 0.8143, 0.9021], ["O", 0.9071, 0.9576, 0.6935], ["Dy", 0.4952, 0.0249, 0.7116], ["Dy", 0.2476, 0.3265, 0.7703], ["Dy", 0.0779, 0.4787, 0.8734], ["O", 0.0216, 0.7433, 0.6887], ["O", 0.9349, 0.491, 0.8049], ["Dy", 0.6104, 0.4288, 0.6578], ["O", 0.0122, 0.5142, 0.6316], ["O", 0.5071, 0.4253, 0.9155], ["O", 0.3436, 0.1605, 0.9604], ["Dy", 0.8676, 0.3338, 0.6563], ["Dy", 0.9052, 0.2704, 0.7987], ["O", 0.3264, 0.1074, 0.9004], ["O", 0.5698, 0.2336, 0.7317], ["O", 0.345, 0.6946, 0.634], ["Dy", 0.1243, 0.231, 0.8559], ["O", 0.8891, 0.712, 0.8223], ["O", 0.8657, 0.7226, 0.7368], ["O", 0.4833, 0.9327, 0.7906], ["O", 0.2384, 0.6755, 0.8518], ["O", 0.4305, 0.1922, 0.7873], ["O", 0.9518, 0.25, 0.695], ["Dy", 0.5311, 0.5324, 0.8761], ["O", 0.2972, 0.4892, 0.733], ["O", 0.7065, 0.4973, 0.7872], ["Dy", 0.5041, 0.2381, 0.9281], ["Dy", 0.7884, 0.7942, 0.6578], ["Dy", 0.0783, 0.9722, 0.8135], ["O", 0.5004, 0.5115, 0.6322], ["O", 0.4798, 0.1695, 0.6791], ["O", 0.7047, 0.617, 0.6911], ["Ta", 0.4572, 0.8149, 0.9404], ["O", 0.1707, 0.3327, 0.9602], ["O", 0.8441, 0.1805, 0.9606], ["Dy", 0.1631, 0.0009, 0.9369], ["Dy", 0.3306, 0.5061, 0.6581], ["Dy", 0.0336, 0.1398, 0.6594], ["O", 0.4258, 0.4146, 0.6875], ["O", 0.0778, 0.894, 0.7709], ["O", 0.9931, 0.9809, 0.9595], ["Dy", 0.4426, 0.7729, 0.8692], ["Ta", 0.5876, 0.3173, 0.7672], ["Dy", 0.3677, 0.2292, 0.7131], ["O", 0.1278, 0.1828, 0.8097], ["O", 0.692, 0.2386, 0.7832], ["O", 0.088, 0.3896, 0.7718], ["O", 0.968, 0.4771, 0.9654], ["O", 0.3574, 0.8823, 0.6763], ["O", 0.9628, 0.9619, 0.6327], ["O", 0.3193, 0.6603, 0.9598], ["O", 0.5087, 0.9963, 0.8605], ["Ta", 0.3293, 0.0409, 0.6545], ["Ta", 0.5171, 0.8646, 0.6563], ["O", 0.4909, 0.9766, 0.9603], ["O", 0.4879, 0.9946, 0.6315], ["Dy", 0.6713, 0.6673, 0.9385], ["O", 0.1693, 0.163, 0.7348], ["O", 0.6678, 0.797, 0.7814], ["O", 0.0716, 0.3821, 0.833], ["O", 0.2025, 0.0655, 0.6785], ["Ta", 0.8353, 0.3196, 0.9416], ["Ta", 0.6673, 0.9624, 0.7796], ["O", 0.1768, 0.3242, 0.6343], ["Dy", 0.2736, 0.9399, 0.8729], ["Ta", 0.8041, 0.4953, 0.8308], ["Dy", 0.9498, 0.6577, 0.7737], ["Dy", 0.1501, 0.6892, 0.6584], ["O", 0.8471, 0.0984, 0.764], ["O", 0.367, 0.5121, 0.7985], ["O", 0.605, 0.9521, 0.7399], ["O", 0.9386, 0.5275, 0.735], ["Dy", 0.0865, 0.4413, 0.7238], ["Ta", 0.8654, 0.6037, 0.7071], ["O", 0.2973, 0.9871, 0.7298], ["O", 0.195, 0.8772, 0.6316], ["O", 0.9161, 0.5599, 0.863], ["O", 0.9657, 0.4549, 0.9137], ["Dy", 0.2891, 0.9215, 0.7742], ["O", 0.6939, 0.3254, 0.6314], ["O", 0.6287, 0.8264, 0.9588], ["O", 0.7982, 0.6372, 0.6336], ["O", 0.7367, 0.6829, 0.8946], ["O", 0.3712, 0.8455, 0.9083], ["O", 0.7282, 0.2959, 0.841], ["O", 0.6236, 0.4793, 0.8409], ["O", 0.8761, 0.1687, 0.6332], ["Dy", 0.072, 0.9404, 0.7226], ["O", 0.1704, 0.7027, 0.7766], ["O", 0.6952, 0.2238, 0.9114], ["O", 0.4934, 0.5222, 0.9634], ["O", 0.3645, 0.1806, 0.6291], ["O", 0.6486, 0.8474, 0.6318], ["Dy", 0.5061, 0.5822, 0.7191], ["O", 0.1652, 0.8325, 0.9614], ["Dy", 0.2023, 0.5676, 0.8055], ["Dy", 0.5848, 0.6087, 0.8068], ["Dy", 0.8154, 0.0579, 0.7166], ["O", 0.7295, 0.0597, 0.8167], ["O", 0.0608, 0.9917, 0.8593], ["Dy", 0.7368, 0.1556, 0.8714], ["O", 0.492, 0.6919, 0.9116], ["O", 0.8401, 0.6554, 0.9599], ["O", 0.9505, 0.2247, 0.8771], ["O", 0.1632, 0.533, 0.6826], ["O", 0.2777, 0.9786, 0.824], ["O", 0.7887, 0.4345, 0.6853], ["O", 0.4824, 0.4054, 0.7487], ["Dy", 0.9187, 0.7673, 0.8703], ["Dy", 0.3252, 0.4585, 0.9326], ["O", 0.6476, 0.0044, 0.6818], ["Dy", 0.5309, 0.1046, 0.819], ["Dy", 0.0141, 0.6576, 0.9378], ["O", 0.6858, 0.3299, 0.9607], ["O", 0.2667, 0.4295, 0.8828], ["O", 0.5002, 0.7151, 0.6812]]}, "definitions": "The barrier for holes is the channel's valence edge less the insulator's, and that for electrons is the insulator's conduction edge less the channel's. By our own rule, the glass's valence edge passes over one filled level for every 20 anions, which in oxides usually puts it 0.2 to 0.7 eV under the highest, and with nitrogen can put it further. Its conduction edge passes over up to as many empty levels that are spread over fewer than ten atoms.", "run_times": ["r²SCAN and HSE06 on the channel's crystal in our DFT code (4 atoms): 11 s on 16 vCPUs (Intel Xeon).", "melt, quench and vibrations of the glass with PET-MAD, 6 runs (97 atoms): 867 to 1,412 s each on 4 vCPUs (Intel Xeon).", "r²SCAN relaxation of the glass in our DFT code, 6 runs (97 atoms): 192 to 1,013 s each on 16 vCPUs (Intel Xeon).", "levels of the glass in our DFT code, once with HSE06 and twice with dielectric-dependent PBE0, 6 runs (97 atoms): 287 to 488 s each on 16 vCPUs (Intel Xeon).", "melt and quench of the insulator on the channel with PET-MAD, 10 runs (285 atoms): 912 to 1,509 s each on 16 vCPUs (AMD EPYC, Intel Xeon).", "r²SCAN relaxation of the stack in our DFT code, 10 runs (375 atoms): 426 to 1,205 s each on 16 vCPUs (Intel Xeon)."]}